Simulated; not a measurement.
{"formula": "AlIrF6", "space_group": "R-3", "property": "effective masses", "method": {"name": "r²SCAN without spin–orbit coupling or phonons, as the bare bands' conductivity masses, averaged over each edge's carriers at 300 K", "program": "The DFT code and BoltzTraP2 26.3.1"}, "notes": ["A carrier's mass is the harmonic mean over directions.", "The distance to the next band is the least at one k-point, among the states within 0.1 eV of the edge.", "Spin–orbit coupling on its heavy atoms can change the masses markedly.", "Coordinates of k are in the reciprocal axes of the conventional cell.", "The remaining notes are on the crystal's structure and ground state.", "In our tests on compounds of Rh, Ir, Pd, Pt or Au with oxygen or a halogen, the gap in r²SCAN was typically 30 to 50% narrower than HSE06's, which may itself be too wide.", "With spin–orbit coupling a gap in r²SCAN is usually too narrow, so it needn't be nearer the real one than the gap without."], "caution": "Some of these results are doubtful; see the notes after them.", "values": {"electron_mass_mₑ": 4.4, "electron_masses_by_direction_mₑ": {"in the ab plane": 6.0, "along c": 2.9}, "electron_density_of_states_mass_mₑ": 9.1, "effective_density_of_conduction_states_at_300_K_per_cm3": 6.9e+20, "conduction_bottom_at": "zone-boundary point k = (0, 0.5, 1)", "distance_to_the_next_conduction_band_eV": 0.21, "hole_mass_mₑ": 22, "hole_masses_by_direction_mₑ": {"in the ab plane": 30, "along c": 14}, "hole_density_of_states_mass_mₑ": 33, "effective_density_of_valence_states_at_300_K_per_cm3": 4.7e+21, "valence_top_at": "zone-boundary point k = (0, 0.5, 1)", "distance_to_the_next_valence_band_eV": 0.0}, "structure": {"cell": {"a": 4.876, "c": 13.167}, "sites": [["Al", "3a", 0, 0, 0], ["Ir", "3b", 0, 0, 0.5], ["F", "18f", 0.0216, 0.3722, 0.7454]], "relaxed_in": "r²SCAN", "starting_structure": "a calculated one from the Alexandria database"}, "ground_state": {"method": "r²SCAN", "program": "dft", "energy_above_hull_meV_per_atom": 38, "magnetic_order": "none"}, "notes_on_the_results": {"on_the_method": {"known_error": "We have no test on bands as narrow as its electrons' and holes', whose masses depend strongly on the functional, and whose real carriers often hop as small polarons."}}, "run_times": {"this_property": ["r²SCAN single point with band energies, 2 runs (8 atoms, 100 k-points): 10 s (bands at 125 k-points) and 12 s (bands at 290 k-points) on 4 vCPUs (AMD EPYC).", "r²SCAN single point with band energies, 2 runs (8 atoms, 100 k-points, bands at 320 k-points): 6 to 7 s each on 16 vCPUs (AMD EPYC).", "BoltzTraP2, band interpolation and Boltzmann transport (8 atoms, 5 bands, 387 irreducible k-points): 6 s on 4 vCPUs (AMD EPYC).", "Together these used 5.3 vCPU-minutes."]}}